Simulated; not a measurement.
{"formula": "LaMg2Sb2", "space_group": "P-3m1", "property": "Mössbauer parameters", "of": {"nucleus": "121Sb"}, "method": {"name": "r²SCAN+rVV10", "program": "dft", "known_error": "In our tests its isomer shifts missed 16 measured ones by 0.5 mm/s on average, and its quadrupole couplings missed 83 measured ones of various elements, three of them Sb's, by 10% in the median."}, "notes": ["The parameters are for atoms at rest. Velocities are for the γ ray of 37.13 keV. The coupling is eQVzz, for the ground level's tabulated quadrupole moment Q of −543 mb (Stone, IAEA, INDC(NDS)-0833, 2021).", "The isomer shift is against InSb, from the density at the nucleus by a straight line that is fitted to the measured shifts of 16 sites. In our tests that line put InSb itself at +0.47 mm/s, and not at zero. How well it ranks similar crystals hasn't been tested.", "Spin–orbit coupling is left out, which can move the gradients at and beside Sb. In our tests it moved some heavy elements' by next to nothing, and Bi's in Bi₂Se₃ by over half."], "structure": {"cell": {"a": 4.672, "c": 7.61}, "sites": [["La", "1a", 0, 0, 0], ["Mg", "2d", "1/3", "2/3", 0.3644], ["Sb", "2d", "1/3", "2/3", 0.7455]], "relaxed_in": "r²SCAN+rVV10", "starting_structure": "a calculated one from the Alexandria database"}, "values": {"sites": {"Sb": {"isomer_shift_mm_per_s": 1.62, "quadrupole_coupling_mm_per_s": 0.41, "Vzz_1e21_V_per_m2": -0.95, "asymmetry": 0, "Vzz_axis": "along c (towards a neighbouring Mg)"}}}, "ground_state": {"method": "r²SCAN+rVV10", "program": "dft", "energy_above_hull_meV_per_atom": 0, "magnetic_order": "none"}, "notes_on_the_results": {"notes": ["By Löwdin's projections, Sb's valence shell holds 1.66 s and 4.54 p electrons, of which the p orbital along the axis of Vzz holds 1.52 electrons, and the two across it 1.51 each on average. These counts move charge from anions to cations, so they compare only between sites with like neighbours, and to about 0.03 electron. In our tests an imbalance of under 0.2 electron followed the gradient poorly. In a few test crystals an s electron was worth about −19 mm/s of shift, and a p electron +1."]}, "run_times": {"this_property": ["r²SCAN+rVV10 single point with electric field gradients, 2 runs (5 atoms): 9 s (1,728 k-points) and 11 s (3,300 k-points) on 16 vCPUs (AMD EPYC).", "r²SCAN+rVV10 single point (5 atoms, 756 k-points): 19 s on 4 vCPUs (AMD EPYC).", "Together these used 6.6 vCPU-minutes."]}}